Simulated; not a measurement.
{"formula": "Mg4ZrN4", "space_group": "P-1", "property": "Seebeck coefficient against doping and temperature", "of": {"carriers": "holes"}, "method": {"name": "Boltzmann equation at a constant relaxation time, on HSE06's bands with spin–orbit coupling, as our own script fitted them to its levels and r²SCAN's", "program": "The DFT code and BoltzTraP2 26.3.1", "known_error": "In our only tests with gaps over 1 eV in r²SCAN, on three oxides and TiCoSb, whose gaps reach 2.2 eV, it fell short of all 14 measured coefficients, typically by a third."}, "notes": ["BoltzTraP2 interpolated the bands from 343 k-points that symmetry leaves distinct, and misses further points near the edges by about 1 meV.", "Each mass is that of one parabolic band with as many holes and the same conductivity or Seebeck coefficient.", "The values without an axis are for grains of all orientations side by side. In so low a symmetry the axes are the conductivity's principal ones, which are found anew at each doping and temperature.", "While one sign of carrier conducts, the coefficient depends on how the relaxation time changes with energy, and not on its length. The second set of values has scattering in proportion to the density of states, which in doped crystals missed measurements by more, nearly always falling short, and sometimes had the wrong sign.", "Doping only moves the Fermi level in the static crystal's bands, which is crude at 10²¹ per cm³. Phonon drag and polarons are left out, and whether the crystal can be so doped or so heated isn't calculated.", "The remaining notes are on the crystal's structure and ground state.", "The gap in r²SCAN is typically 20 to 30% too narrow, by our tests."], "caution": "Some of these results are doubtful; see the notes after them.", "structure": {"cell": {"a": 5.596, "b": 5.639, "c": 8.385, "alpha": 70.53, "beta": 81.18, "gamma": 67.37}, "sites": [["Mg", "2i", 0.2175, 0.3341, 0.2824], ["Mg", "2i", 0.2402, 0.5535, 0.9287], ["Mg", "2i", 0.2445, 0.9963, 0.0808], ["Mg", "2i", 0.2572, 0.7359, 0.5003], ["Zr", "2i", 0.2306, 0.1092, 0.7172], ["N", "2i", 0.0056, 0.0846, 0.3043], ["N", "2i", 0.0219, 0.3168, 0.8826], ["N", "2i", 0.3465, 0.3388, 0.4947], ["N", "2i", 0.4952, 0.8009, 0.8993]], "relaxed_in": "r²SCAN", "starting_structure": "a calculated one from the Materials Project"}, "values": {"net_doping_per_cm3": [1e+18, 1e+19, 1e+20, 1e+21], "seebeck_coefficient_microvolt_per_K": {"300 K": [657, 459, 265, 103], "600 K": [747, 549, 352, 163], "900 K": [797, 598, 401, 208]}, "seebeck_coefficient_with_scattering_by_density_of_states_microvolt_per_K": {"300 K": [594, 396, 201, 32], "600 K": [684, 486, 288, 103], "900 K": [741, 542, 345, 154]}, "seebeck_coefficient_by_axis_microvolt_per_K": {"best conducting": {"300 K": [643, 445, 250, 85], "600 K": [729, 530, 333, 144], "900 K": [778, 580, 382, 189]}, "second": {"300 K": [661, 463, 269, 106], "600 K": [751, 553, 356, 168], "900 K": [802, 604, 406, 214]}, "third": {"300 K": [705, 507, 313, 139], "600 K": [784, 586, 388, 191], "900 K": [824, 626, 428, 230]}}, "conductivity_over_relaxation_time_1e18_per_ohm_m_s": {"300 K": [0.011, 0.11, 1.0, 7.9], "600 K": [0.0068, 0.068, 0.66, 5.6], "900 K": [0.0048, 0.048, 0.47, 4.2]}, "conductivity_over_relaxation_time_by_axis_1e18_per_ohm_m_s": {"best conducting": {"300 K": [0.017, 0.17, 1.7, 11], "600 K": [0.0095, 0.095, 0.93, 7.3], "900 K": [0.0062, 0.062, 0.61, 5.2]}, "second": {"300 K": [0.011, 0.1, 1.0, 7.9], "600 K": [0.0068, 0.068, 0.67, 5.7], "900 K": [0.005, 0.05, 0.49, 4.4]}, "third": {"300 K": [0.0044, 0.044, 0.45, 4.7], "600 K": [0.004, 0.04, 0.39, 3.7], "900 K": [0.0033, 0.033, 0.32, 3.1]}}, "fermi_level_below_the_valence_band_top_eV": {"300 K": [-0.14, -0.08, -0.01, 0.07], "600 K": [-0.34, -0.22, -0.1, 0.03], "900 K": [-0.57, -0.39, -0.21, -0.02]}, "conductivity_mass_in_electron_masses": {"300 K": [2.6, 2.6, 2.7, 3.6], "600 K": [4.2, 4.2, 4.3, 5.1], "900 K": [5.9, 5.9, 5.9, 6.6]}, "seebeck_mass_in_electron_masses": {"300 K": [3.6, 3.6, 3.6, 3.7], "600 K": [3.6, 3.6, 3.6, 3.4], "900 K": [3.5, 3.5, 3.5, 3.4]}, "highest_power_factor_over_relaxation_time_1e10_W_per_m_K2_s": {"300 K": 9.6, "600 K": 15, "900 K": 18}, "doping_at_that_power_factor_per_cm3": {"300 K": 4e+20, "600 K": 8e+20, "900 K": 1e+21}, "seebeck_coefficient_at_that_power_factor_microvolt_per_K": {"300 K": 158, "600 K": 184, "900 K": 208}, "gap_of_these_bands_eV": 2.41}, "ground_state": {"method": "r²SCAN", "program": "dft", "energy_above_hull_meV_per_atom": 115, "magnetic_order": "none"}, "notes_on_the_results": {"notes": ["The bands are r²SCAN's, corrected by a fit to HSE06's own levels at 40 k-points. Near the edges the fit misses a point that is left out of it by about 8 meV, on average.", "The bands have a gap of 2.41 eV, against a gap of 1.87 eV in r²SCAN with spin–orbit coupling.", "Within 0.3 eV of their top, the valence bands have maxima at the zone-boundary point k = (0.5, 0, 0.5) (one valley), at Γ (one valley, 0.14 eV lower), at a point near k = (−0.29, 0.07, 0.42) (2 valleys, 0.22 eV lower), at a point near k = (0.33, 0.35, 0.56) (2 valleys, 0.24 eV lower) and further off at other points. Here k is in the reciprocal axes of the conventional cell. Valleys with a barrier of under 15 meV between them count as one.", "The highest power factor is sought among the dopings of 10¹⁷ to 10²¹ per cm³ that give the coefficient the carriers' own sign, and leave the Fermi level within 0.5 eV of the gap. At 900 K it is still rising at one of those limits."]}, "run_times": {"this_property": ["r²SCAN+SOC single point with band energies, 6 runs (18 atoms, 48 k-points): from 8 s (bands at 10 k-points) to 35 s (bands at 99 k-points) on 16 vCPUs (AMD EPYC), summing to 2.3 min.", "Gaussian-process model of a hybrid's correction to the bands, 3 runs: 2 to 3 s each on 4 vCPUs (Intel Xeon), summing to 7 s.", "HSE06+SOC single point with band energies, 2 runs (18 atoms, 18 k-points, light settings): 84 s (bands at 12 k-points) and 2.0 min (bands at 18 k-points) on 16 vCPUs (AMD EPYC).", "BoltzTraP2, band interpolation and Boltzmann transport (18 atoms, 10 bands, 343 irreducible k-points): 7 s on 4 vCPUs (Intel Xeon).", "BoltzTraP2, band interpolation and search for valleys (18 atoms, 10 bands, 343 irreducible k-points): 3 s on 4 vCPUs (Intel Xeon).", "Together these used 93 vCPU-minutes."]}}